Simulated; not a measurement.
{"formula": "Ba3MgSn", "space_group": "P2_1/c", "property": "electric field gradients and quadrupole couplings", "method": {"name": "r²SCAN", "program": "dft", "known_error": "In our tests on 74 crystals, 83 quadrupole couplings of various elements lay typically 10% from the measured ones, and within 25% four times in five, though small ones can be far off."}, "notes": ["The gradients are for atoms at rest. Vzz is the tensor's principal value of largest size. A coupling is the size of eQVzz/h, for the isotope's tabulated quadrupole moment Q (Stone, IAEA, INDC(NDS)-0833, 2021). A site's number counts its element's sites in the structure's order.", "Spin–orbit coupling is left out, which can move the gradients at and beside Sn. In our tests it moved some heavy elements' by next to nothing, and Bi's in Bi₂Se₃ by over half."], "caution": "Some of these results are doubtful; see the notes after them.", "structure": {"cell": {"a": 9.116, "b": 8.986, "c": 11.547, "beta": 114.21}, "sites": [["Ba", "4e", 0.1555, 0.1564, 0.4333], ["Ba", "4e", 0.2343, 0.5338, 0.6688], ["Ba", "4e", 0.2948, 0.5166, 0.276], ["Mg", "4e", 0.4335, 0.6725, 1.021], ["Sn", "4e", 0.0743, 0.7292, 0.8884]], "relaxed_in": "r²SCAN", "starting_structure": "a calculated one from the Alexandria database"}, "values": {"sites": {"Ba1": {"Vzz_1e21_V_per_m2": -4.48, "asymmetry": 0.53, "isotope": "137Ba", "quadrupole_coupling_size_MHz": 25.6, "highest_NQR_line_MHz": 13.4}, "Ba2": {"Vzz_1e21_V_per_m2": 4.12, "asymmetry": 0.97, "isotope": "137Ba", "quadrupole_coupling_size_MHz": 23.5, "highest_NQR_line_MHz": 13.5}, "Ba3": {"Vzz_1e21_V_per_m2": 6.02, "asymmetry": 0.59, "isotope": "137Ba", "quadrupole_coupling_size_MHz": 34.4, "highest_NQR_line_MHz": 18.1}, "Mg": {"Vzz_1e21_V_per_m2": 0.8, "asymmetry": 0.62, "Vzz_axis": "at 76° to its shortest bond (to Sn)", "isotope": "25Mg", "quadrupole_coupling_size_MHz": 3.86, "highest_NQR_line_MHz": 1.09}, "Sn": {"Vzz_1e21_V_per_m2": 4.65, "asymmetry": 0.64}}}, "ground_state": {"method": "r²SCAN", "program": "dft", "energy_above_hull_meV_per_atom": 59, "magnetic_order": "none"}, "notes_on_the_results": {"notes": ["At Ba1, Ba2, Ba3 and Sn, a coarser mesh of k-points may change the gradient by up to a quarter, or by 0.04 × 10²¹ V/m² where it is small.", "Where the asymmetry is near 1, Vzz's sign and axis say little.", "The remaining notes are on the crystal's structure and ground state.", "The crystal's relaxation moved far from the starting structure."]}, "run_times": {"this_property": ["r²SCAN single point with electric field gradients, 2 runs (20 atoms): 29 s (120 k-points) and 45 s (216 k-points) on 16 vCPUs (Intel Xeon)."]}}